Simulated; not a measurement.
{"formula": "WS2", "space_group": "P6_3/mmc", "property": "point defect", "of": {"defect": "As on S's site"}, "method": {"name": "r²SCAN+rVV10 supercell at one k-point, searched from several starting structures in PBEsol, corrected for its size, and set against HSE06's band edges, with the energies of the states that are stable or nearly so from a larger supercell of 114 atoms", "program": "VASP 6.6.1, with our DFT code for the band edges and the permittivity, and pydefect 0.10.1 for the correction", "known_error": "Twenty-four acceptors' levels were 0.26 eV from measured ones on average, and mostly too deep; formation energies were 0.5 eV off for Schottky and Frenkel pairs, nearly all in halides, and a like calculation of neutral oxygen vacancies was 0.8 eV off; those tests had no larger supercell, with which 21 acceptors' error fell from 0.22 to 0.16 eV."}, "notes": ["Charges from +1 to −1 were calculated, in a supercell of 54 atoms whose images lie 9.5 Å apart. There, at one mean-value k-point, away from Γ, VASP relaxed nine defect structures with PBEsol, and then, with r²SCAN+rVV10, the best at each charge that the defect held. A relaxation stops, often at its first step in the second functional, once it is predicted to gain under 4 meV more in the first or 8 meV in the second, and that gain is counted. One that runs out of steps may have up to 50 meV left. The size correction (after Kumagai and Oba) uses a static permittivity of 5.4 to 13.3 by axis.", "Only the nearest neighbours are listed, so longer bonds may be left out.", "The remaining notes are on the crystal's structure and ground state.", "The gap in r²SCAN+rVV10 is typically 20 to 30% too narrow, by our tests."], "values": {"host_band_gap_eV": 1.58, "stable_charges": [0, -1], "transition_levels": [{"charges": "0/-1", "above_valence_band_eV": 0.09, "below_conduction_band_eV": 1.48, "kind": "shallow acceptor"}], "formation_energy_with_fermi_level_at_valence_band_top_eV": {"0": 0.91, "-1": 1.0}, "formation_energy_with_fermi_level_in_mid_gap_eV": 0.21, "growth_for_these_energies": {"favours_the_defect": "most", "chemical_potentials_from_elements_at_0_K_eV": {"As": 0.0, "S": -1.23}, "in_equilibrium_with": ["elemental As", "solid W₂As₃ from the Materials Project"]}}, "structure": {"cell": {"a": 3.17, "c": 12.492}, "sites": [["W", "2c", "1/3", "2/3", 0.25], ["S", "4f", "1/3", "2/3", 0.6249]], "relaxed_in": "r²SCAN+rVV10", "starting_structure": "a measured one from the Crystallography Open Database"}, "ground_state": {"method": "r²SCAN+rVV10", "program": "our DFT code", "energy_above_hull_meV_per_atom": 0, "magnetic_order": "none"}, "notes_on_the_results": {"notes": ["Aligned by the mean electrostatic potential, HSE06's valence-band top lies 0.23 eV below r²SCAN+rVV10's, and its conduction-band bottom 0.20 eV above r²SCAN+rVV10's, whose gap is 1.15 eV with the supercell's settings. These values leave out spin–orbit coupling, which narrows the ground state's gap by 0.05 eV. Unless it is said below, a deep level stays put while those edges move, so its depth changes by that edge's shift.", "With r²SCAN+rVV10, VASP also relaxed the states that are stable or nearly so in a larger supercell, of 114 atoms whose images lie 13.8 Å apart, and corrected them likewise. That changed their energies by −0.02 eV at 0 and −0.04 eV at −1. The results include those changes, while the structures and any other state's energy are the first cell's. Counting from the valence-band top, the first cell alone gave (0/−1) shallow, about 0.094 eV from the valence-band top by a hydrogen-like model.", "The level (0/−1) is shallow: no deeper state of its hole was found by a search that began in PBEsol, and a hydrogen-like model with a calculated band mass of 0.67 free-electron masses binds it by roughly 0.094 eV.", "At a charge of −1, it has 3 W at 2.55 Å, where S had 3 W at 2.41 Å.", "With the Fermi level less than 0.57 eV below the conduction-band bottom its energy is below zero, so it would form until it had pushed the Fermi level back.", "The functionals r²SCAN+rVV10 and HSE06 agree that this defect can turn negative (an acceptor level), and that it is stable at a charge of 0 and −1. A level counts here however deep it is, and needn't dope the crystal. No level has a value in two of them. These results aren't independent: the hybrid starts from r²SCAN+rVV10's structures and spins and tries no other charge, and r²SCAN+rVV10 takes HSE06's band edges. The defect wasn't calculated in DD-RSH-CAM.", "Across a series of dopants on S's site in this crystal, r²SCAN+rVV10 and HSE06 agree on the trend of the levels that both give as values. Among 6 dopants, 13 pairs of those levels have the same charges and lie at least 5% of the gap apart in some functional, and both put 13 of these pairs in the same order. That leaves out any level that one of them doesn't settle, on which they may agree less. On whether a dopant can turn positive, negative, both or neither anywhere in the gap, they agree for 9 of the 9 whose stable charges both give. DD-RSH-CAM has too few of those levels to be compared."]}, "run_times": {"this_property": ["Our DFT code, r²SCAN single point, 2 runs (6 atoms): 5 s (98 k-points) and 5 s (432 k-points) on 4 vCPUs (AMD EPYC).", "Our DFT code, r²SCAN single point with band energies, 4 runs (6 atoms): from 4 s (98 k-points, bands at 7 k-points) to 5 s (98 k-points, bands at 21 k-points) on 4 vCPUs (AMD EPYC), summing to 18 s.", "Our DFT code, HSE06 single point with band energies (6 atoms, 243 k-points, bands at 4 k-points): 33 s on 16 vCPUs (AMD EPYC).", "Our DFT code, r²SCAN DFPT Γ-point phonons, permittivity and Born charges with their ground state (6 atoms, 243 k-points, further k-points of its own for the field's response): 18 s on 16 vCPUs (AMD EPYC).", "pydefect, finite-size charge corrections, 9 runs: 2 s each on 4 vCPUs (Intel Xeon), summing to 18 s.", "Its runs, timed or not, include those on the perfect crystal, and any on an element, but not those behind its hull of competing phases."]}}